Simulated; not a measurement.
{"formula": "VBO3", "space_group": "R-3c", "property": "relaxed structure and ground state", "method": {"name": "r²SCAN", "program": "dft", "in_general": "The crystal is relaxed with density functional theory in a plane-wave PAW code, using r²SCAN, a meta-GGA functional, with spin. DFT starts from a learned potential's guess (PET-MAD or PET-OMat) where that lies near the starting structure, and from the starting structure too where the guess goes far. A few collinear magnetic orders are tried wherever a moment survives, and the relaxation keeps the starting symmetry unless such an order lowers it. All this is at 0 K, for perfectly ordered crystals, without zero-point energy, spin–orbit coupling, a Hubbard U or long-range dispersion forces."}, "values": {"volume_Å3_per_atom": 8.95, "density_g_per_cm3": 4.07, "formation_energy_eV_per_atom": -2.639, "cohesive_energy_eV_per_atom": 6.52, "band_gap_eV": 0.36, "least_direct_gap_eV": 0.42, "magnetic_order": "ferromagnetic", "net_spin_moment_μB_per_formula_unit": 2.0, "largest_atomic_spin_moment_μB": 1.6}, "structure": {"cell": {"a": 4.62, "c": 14.519}, "sites": [["V", "6b", 0, 0, 0], ["B", "6a", 0, 0, 0.25], ["O", "18e", 0.2983, 0, 0.25]], "relaxed_in": "r²SCAN", "starting_structure": "a measured one from the Crystallography Open Database", "before_relaxation": {"space_group": "R-3c", "cell": {"a": 4.62, "c": 14.509}, "sites": [["V", "6b", 0, 0, 0], ["B", "6a", 0, 0, 0.25], ["O", "18e", 0.3003, 0, 0.25]]}}, "measured": ["Measured at an unlisted temperature: a = 4.620 Å and c = 14.509 Å (Huppertz and Haberer, Zeitschrift für Naturforschung B 63, 713, 2008; COD 7209472). That crystal was made under high pressure. The relaxed volume is 0.1% larger. In the measured cell, the relaxed fractional coordinates put every atom within 0.01 Å of its measured place."], "notes_on_the_results": {"notes": ["Relaxed VBO₃: space group R-3c, 10 atoms in the primitive cell, 8.95 Å³ per atom, 4.07 g/cm³", "Neighbours: V has 6 O at 2.03 Å [VO₆ octahedron]. B has 3 O at 1.38 Å. O has 1 B at 1.38 Å and 2 V at 2.03 Å. The shortest V–V distance is 3.60 Å.", "Formation energy: −2.639 eV per atom, from bcc V (space group Im-3m), α-rhombohedral B (space group R-3m) and O₂ molecules.", "Magnetism: ferromagnetic, with a net moment of 2.00 μB per formula unit (μ₀M = 0.521 T). The moments within atomic spheres, whose radii are about 0.4 of each atom's shortest bond and so grow with it, are V 1.60 μB.", "This is the lowest state found from eight collinear starts. On the structure relaxed from parallel spins, rougher runs with fewer k-points give the states these energies in meV per V, by the share of V–V pairs that are opposed: parallel, 0; 1/6 at 3.60 Å and 1/3 at 4.62 Å, +5.5; 1/3 at 3.60 Å and 2/3 at 4.62 Å, +11.2; half at 3.60 Å and 2/3 at 4.62 Å, +15.0; all at 3.60 Å and none at 4.62 Å, +34. With each relaxed and with the full k-points, the best other state of short period lies 11.0 meV per V higher. An order that turns over less often, as with two layers up and two down, or unevenly, as with one spin in four, lies closer to parallel spins, at +5.5 meV per V with the full k-points, but isn't counted as the best other state. The list leaves out further states, from +16.6 up.", "Band gap (r²SCAN): 0.36 eV, indirect, from a point near k = (0, 0.24, 0.7) to Γ. Both edges belong to the majority spin. The least direct gap within one spin is 0.42 eV, at Γ. Here k is in the reciprocal axes of the conventional cell."]}, "run_times": {"this_calculation": ["The learned potential PET-OMat, first guess at the structure, which DFT may not use (10 atoms): 8 s on 4 vCPUs (AMD EPYC).", "r²SCAN single point, 9 runs: from 5 s (10 atoms, 100 k-points, spin-polarised) to 20 s (10 atoms, 448 k-points, spin-polarised) on 4 vCPUs, summing to 85 s.", "r²SCAN single point, 6 runs (spin-polarised): from 6 s (20 atoms, 100 k-points, light settings) to 23 s (40 atoms, 128 k-points) on 16 vCPUs, summing to 79 s.", "r²SCAN relaxation, 2 runs (spin-polarised): 14 s (10 atoms, 200 k-points, 6 steps) and 14 s (20 atoms, 256 k-points, 5 steps) on 16 vCPUs.", "r²SCAN single point with band energies (10 atoms, 8×8×8 k-mesh, bands at 166 k-points, spin-polarised): 10 s on 16 vCPUs (Intel Xeon).", "r²SCAN single point with band energies, 2 runs (10 atoms, 8×8×8 k-mesh, spin-polarised): 13 s (bands at 12 k-points) and 19 s (bands at 15 k-points) on 4 vCPUs (Intel Xeon).", "Together these used 40 vCPU-minutes."]}}